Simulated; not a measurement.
{"reaction": "BBr3(NHMe2) → BBr3 + HNMe2", "what": "Loss of NHMe2 from tribromo(dimethylamine)boron as a neutral molecule, in the gas", "ligands": {"NHMe2": "dimethylamine"}, "about": "Each species is calculated as one uncharged molecule in vacuum, in its lowest form found, whatever its form in a real solid, liquid or vapour. Molecules are chosen to fill series, and some have never been made.", "series": ["Loss of NHMe2 from MBr3(NHMe2) as a neutral molecule, in the gas", "Loss of L from BBr3L as a neutral molecule, in the gas", "Loss of NHMe2 from B(NHMe2)Z3 as a neutral molecule, in the gas"], "method": {"program": "The DFT code, in Gaussian basis sets, with all electrons and scalar relativity (X2C).", "structures": "Shapes, conformers and spins were searched with the learned potential OrbMol-v2. The lowest few of each spin were then relaxed in PBE0-D3(BJ), which also gave the harmonic vibrations. That used x2c-TZVPPall on C and H, and the energies' basis on other atoms.", "energies": "Single points on those structures, each with a search for lower electronic states, in x2c-TZVPPall (quadruple zeta from K on) with added diffuse functions, and with no counterpoise correction. Open shells are unrestricted, and so is a singlet where that lowers it. Each species has the spin that is lowest in ωB97M-V, which is the main method. ωB97M(2) is a double hybrid.", "CCSD(T)": "On restricted Hartree–Fock orbitals, in x2c-TZVPPall, plus MP2's change on going to x2c-QZVPPall with added diffuse functions. Hf to Hg instead have cc-pwCVTZ-PP and cc-pwCVQZ-PP, with core potentials. The valence is correlated, with any shells just under it, and the rest is frozen. It isn't extrapolated to a complete basis.", "thermal_terms": "An ideal gas at 1 bar, of rigid rotors with PBE0-D3(BJ)'s unscaled harmonic vibrations. The entropy of modes under about 100 cm⁻¹ is damped by Grimme's formula. Only one conformer counts, so entropies and free energies of floppy molecules are rough. All the methods share these terms, and the spin–orbit shift.", "charges_and_bond_orders": "Intrinsic charges and spin populations come from the DFT code's own form of intrinsic atomic orbitals, and bond orders are Wiberg–Mayer indices in similar orbitals.", "spin_orbit_coupling": "Only degenerate radicals' first-order lowering is counted, from their PBE0 orbitals, or for a free atom from the DFT code's built-in PBE atom."}, "check_against_measurements": "On 25 measured binding enthalpies of neutral ligands (mostly CO on transition metals, and amines and ethers on group 13), ωB97M-V is off by a mean of 13 kJ/mol (12%), and misses the marks that were set beforehand. Its changes between like molecules are 52% off, and 23 of the 27 clear ones have the right sign. The other methods' mean errors are PBE0-D3(BJ) 14% (a miss), r²SCAN-D4 17% (a miss), ωB97M(2) 27% (a miss), CCSD(T) 9.9% on 18. CCSD(T)'s leaves out 2 cases with a free Cu atom or opposed spins, withheld by a rule made after this check showed that such values can be far off.", "check_of_the_search": "Of 139 random reactions that were searched again, with 2.5 times the effort and other random starts, 0 of 263 species and 2 of 32 saddles came out over 4 kJ/mol lower. The largest fall in a barrier was 41 kJ/mol (13%). The reaction enthalpies moved by a mean of 0.1 kJ/mol (0.04%). That leaves out 1 whose repeat hadn't ended.", "products_less_reactants": {"enthalpy_at_298_K_kJ_per_mol": {"ωB97M-V": 145.3, "PBE0-D3(BJ)": 144.1, "r²SCAN-D4": 134.5, "ωB97M(2)": 149.3, "CCSD(T)": 151.0}, "agreement": "The 5 values agree on its sign. They span 16 kJ/mol, or 11% of ωB97M-V's.", "its_parts_kJ_per_mol": {"ωB97M-V electronic energy": 157.2, "spin–orbit shift": 0.0, "PBE0-D3(BJ) zero-point energy": -13.7, "heating to 298 K": 1.8}, "PBE0-D3(BJ)_entropy_at_298_K_J_per_mol_K": 176, "ωB97M-V_Gibbs_energy_at_1_bar_kJ_per_mol": {"298 K": 93, "500 K": 56, "700 K": 21}, "D3(BJ)_dispersion's_part_of_PBE0's_value_kJ_per_mol": 21.7}, "the_broken_bond_in_PBE0-D3(BJ)": {"ligand": "NHMe2", "distances_Å": {"B–N": 1.615}, "bond_order": 0.74, "relaxed_force_constant_N_per_m": 219, "ligand's_intrinsic_charge_e": 0.5, "ligand's_Bader_charge_e": 0.07, "electronic_energy_to_part_the_unrelaxed_fragments_kJ_per_mol": 275, "their_relaxation_afterwards_kJ_per_mol": {"the rest": -111, "the ligand": -8}}, "ceilings_on_the_rate": {"method": "A rough ceiling, as no path was searched: the equilibrium constant, times the rate at which the two products would rejoin if every collision of hard spheres 5 Å across did so, and at most kT/h. A barrier to rejoining, a change of spin or the need to line up makes the real rate lower, perhaps by powers of ten. It's the forward rate alone, in the high-pressure limit, so a small molecule at a reactor's pressure can be far slower, and a surface far faster. The rates aren't checked against measurements, and an error of 10 kJ/mol changes one 8-fold at 300 °C. The methods share their entropies, whose error can be tenfold too, and isn't in the spread.", "200 °C": {"log10_of_the_rate_per_s": {"ωB97M-V": 3.0, "PBE0-D3(BJ)": 3.2, "r²SCAN-D4": 4.2, "ωB97M(2)": 2.6, "CCSD(T)": 2.4}, "spread_across_methods_in_powers_of_ten": 1.8, "in_ωB97M-V": {"set_by": "the products' parting", "ΔH_kJ_per_mol": 144, "log10_of_the_prefactor_of_exp(−ΔH/RT)_per_s": 18.9}}, "300 °C": {"log10_of_the_rate_per_s": {"ωB97M-V": 5.8, "PBE0-D3(BJ)": 5.9, "r²SCAN-D4": 6.8, "ωB97M(2)": 5.4, "CCSD(T)": 5.3}, "spread_across_methods_in_powers_of_ten": 1.5, "in_ωB97M-V": {"set_by": "the products' parting", "ΔH_kJ_per_mol": 142, "log10_of_the_prefactor_of_exp(−ΔH/RT)_per_s": 18.8}}, "400 °C": {"log10_of_the_rate_per_s": {"ωB97M-V": 7.7, "PBE0-D3(BJ)": 7.8, "r²SCAN-D4": 8.6, "ωB97M(2)": 7.4, "CCSD(T)": 7.3}, "spread_across_methods_in_powers_of_ten": 1.3, "in_ωB97M-V": {"set_by": "the products' parting", "ΔH_kJ_per_mol": 141, "log10_of_the_prefactor_of_exp(−ΔH/RT)_per_s": 18.7}}}, "species": [{"species": "BBr3(NHMe2)", "name": "tribromo(dimethylamine)boron", "formula": "C2H7BBr3N", "spin": "singlet", "starts_relaxed": {"by the learned potential": 32, "by DFT, until clearly higher": 1}, "in_PBE0-D3(BJ)": {"bonds_to_the_centre": [{"ligand": "Br", "count": 2, "distances_Å": {"B–Br": 1.992}, "bond_order": 0.99, "relaxed_force_constant_N_per_m": 193, "ligand's_intrinsic_charge_e": -0.16}, {"ligand": "Br", "count": 1, "distances_Å": {"B–Br": 2.003}, "bond_order": 0.98, "relaxed_force_constant_N_per_m": 184, "ligand's_intrinsic_charge_e": -0.17}, {"ligand": "NHMe2", "count": 1, "distances_Å": {"B–N": 1.615}, "bond_order": 0.74, "relaxed_force_constant_N_per_m": 219, "ligand's_intrinsic_charge_e": 0.5}], "angles_degrees": {"Br–B–Br": [110, 113], "Br–B–N": [107, 108]}, "centre's_charge_e": {"intrinsic": -0.01, "Bader": 1.66}, "dipole_moment_D": 6.4, "highest_filled_level_eV": -7.28, "orbital_gap_eV": 6.59, "zero_point_energy_kJ_per_mol": 272.5, "entropy_at_298_K_J_per_mol_K": 420, "strongest_harmonic_infrared_bands_[cm⁻¹,km/mol]": [[694, 149], [705, 153], [766, 81], [931, 43], [1146, 49]], "atoms_Å": "B 0.000 0.000 0.000; Br 0.083 -1.864 -0.695; Br -1.742 0.898 -0.415; Br 1.513 1.133 -0.659; C -0.992 -0.761 2.279; N 0.124 -0.053 1.610; C 1.416 -0.586 2.101; H -1.933 -0.321 1.965; H -0.958 -1.804 1.975; H -0.870 -0.679 3.358; H 0.072 0.931 1.873; H 1.442 -0.511 3.187; H 2.229 -0.018 1.658; H 1.489 -1.626 1.795"}}, {"species": "BBr3", "name": "boron tribromide", "formula": "BBr3", "spin": "singlet", "starts_relaxed": {"by the learned potential": 16, "by DFT, until clearly higher": 3}, "in_PBE0-D3(BJ)": {"bonds_to_the_centre": [{"ligand": "Br", "count": 3, "distances_Å": {"B–Br": 1.894}, "bond_order": 1.24, "relaxed_force_constant_N_per_m": 291, "ligand's_intrinsic_charge_e": 0.02}], "angles_degrees": {"Br–B–Br": [120]}, "centre's_charge_e": {"intrinsic": -0.05, "Bader": 1.67}, "dipole_moment_D": 0.0, "highest_filled_level_eV": -8.27, "orbital_gap_eV": 6.2, "zero_point_energy_kJ_per_mol": 15.8, "entropy_at_298_K_J_per_mol_K": 324, "strongest_harmonic_infrared_bands_[cm⁻¹,km/mol]": [[834, 570]], "atoms_Å": "B 0.000 0.000 0.000; Br 0.045 -1.893 -0.015; Br -1.156 0.911 1.192; Br 1.111 0.983 -1.178"}}, {"species": "HNMe2", "name": "dimethylamine", "formula": "C2H7N", "smiles": "CNC", "spin": "singlet"}], "run_times": ["search over shapes, conformers and spins, with the learned potential OrbMol-v2, 3 runs (4 to 14 atoms): 16 to 56 s each on 4 vCPUs (AMD EPYC).", "PBE0-D3(BJ) relaxations and vibrations, in the DFT code (14 atoms): 255 s on 8 vCPUs (AMD EPYC).", "single points in four functionals, with PBE0's charges and bond orders, in the DFT code (14 atoms): 135 s on 8 vCPUs (AMD EPYC).", "PBE0-D3(BJ) relaxations and vibrations, in the DFT code, 2 runs (4 to 10 atoms): 17 to 361 s each on 4 vCPUs (AMD EPYC).", "single points in four functionals, with PBE0's charges and bond orders, in the DFT code, 2 runs (4 to 10 atoms): 28 to 73 s each on 4 vCPUs (AMD EPYC).", "CCSD(T) in a triple-zeta basis, and MP2 in a quadruple-zeta one, in the DFT code (14 atoms): 442 s on 16 vCPUs (AMD EPYC).", "CCSD(T) in a triple-zeta basis, and MP2 in a quadruple-zeta one, in the DFT code, 2 runs (4 to 10 atoms): 11 to 27 s each on 8 vCPUs (AMD EPYC).", "PBE0-D3(BJ) single points of the two unrelaxed fragments, in the DFT code (4 atoms): 9 s on 4 vCPUs (AMD EPYC)."]}